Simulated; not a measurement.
{"formula": "La2Ni4CuSb3", "space_group": "P-4m2", "property": "relaxed structure and formation energy", "method": {"name": "r²SCAN", "program": "dft", "known_error": "On compounds other than oxides and halides in our tests, it missed measured formation enthalpies by 0.06 eV per atom and volumes by 1.6% on average. Its competing phases and elements may have used any of our builds. Put on one zero, their energies agreed within 0.13 meV per atom in nine of ten, but about one magnetic run in fifty ended in another state."}, "notes": ["A learned potential took the relaxation's first steps, and DFT finished it. No distortion of lower symmetry was looked for, except any that an order of spins or orbitals brings, so the crystal may be unstable against one.", "The values with spin–orbit coupling rest on a further run, with no atom moved. All the others leave it out.", "The hull is built from a list of measured and predicted phases of these elements, in the same method. Most of those were relaxed by a learned potential and then loosely by DFT, which in a few left the potential's cell as it was.", "In our tests the cohesive energies of 22 transition metals missed by 0.4 eV per atom on average, and a compound carries its elements' errors in proportion.", "The states at the Fermi level are averaged over about 0.1 eV.", "A label such as Ni1 counts that element's sites, in the structure's order.", "The formation energy is relative to double hcp La, ferromagnetic fcc Ni, fcc Cu and rhombohedral Sb.", "Our list of phases has no other structure of this formula, so none was compared."], "values": {"formation_energy_eV_per_atom": -0.661, "energy_above_hull_meV_per_atom": 17, "cohesive_energy_eV_per_atom": 4.46, "band_gap_eV": 0.0, "states_at_fermi_level_per_eV_per_atom": 0.46, "unenhanced_sommerfeld_coefficient_mJ_per_K2_per_mol_of_atoms": 1.08, "density_g_per_cm3": 8.17, "volume_Å3_per_atom": 19.13, "magnetic_order": "none", "formation_energy_with_spin_orbit_eV_per_atom": -0.659, "band_gap_with_spin_orbit_eV": 0.0, "states_at_fermi_level_with_spin_orbit_per_eV_per_atom": 0.46, "dimensions_of_bonding": 3, "is_polar": false, "nearest_neighbours_Å": {"Ni–Cu": 2.48, "Ni–Sb": 2.48, "La–Ni": 3.3}, "neighbours": {"La": "8 Ni (4 at 3.30 and 4 at 3.38 Å), 6 Sb (4 at 3.31 and 2 at 3.33 Å) and 2 Cu at 3.33 Å [1 more Sb at 3.77 Å]", "Ni1 and Ni2": "4 Sb at 2.55 Å, 4 Ni at 3.10 Å and 4 La at 3.30 Å", "Ni3": "2 Cu at 2.48 Å, 3 Sb (2 at 2.48 and 1 at 2.52 Å) and 4 La at 3.38 Å", "Cu": "4 Ni at 2.48 Å, 4 Sb at 3.10 Å and 4 La at 3.33 Å", "Sb1": "4 Ni at 2.48 Å, 4 Cu at 3.10 Å and 4 La at 3.33 Å", "Sb2": "5 Ni (1 at 2.52 and 4 at 2.55 Å) and 4 La at 3.31 Å [1 more La at 3.77 Å]"}, "lowest_mixture_of_other_formulas": [{"formula": "LaNi2Sb2", "space_group": "P4/nmm", "share_of_atoms": 0.5, "formation_energy_eV_per_atom": -0.742, "structure_is_by_analogy": true}, {"formula": "LaSb", "space_group": "Fm-3m", "share_of_atoms": 0.2, "formation_energy_eV_per_atom": -1.534, "structure_is_from": "the Materials Project"}, {"formula": "Ni", "share_of_atoms": 0.2}, {"formula": "Cu", "share_of_atoms": 0.1}], "energy_above_that_mixture_meV_per_atom": 17}, "structure": {"cell": {"a": 4.381, "c": 9.965}, "sites": [["La", "2g", 0, 0.5, 0.2482], ["Ni", "1a", 0, 0, 0], ["Ni", "1b", 0.5, 0.5, 0], ["Ni", "2g", 0, 0.5, 0.6169], ["Cu", "1c", 0.5, 0.5, 0.5], ["Sb", "1d", 0, 0, 0.5], ["Sb", "2g", 0, 0.5, 0.8694]], "relaxed_in": "r²SCAN", "before_relaxation": {"source": "a calculated one from the Alexandria database", "space_group": "P-4m2", "cell": {"a": 4.399, "c": 10.033}, "sites": [["La", "2g", 0, 0.5, 0.2487], ["Ni", "1a", 0, 0, 0], ["Ni", "1b", 0.5, 0.5, 0], ["Ni", "2g", 0, 0.5, 0.6177], ["Cu", "1c", 0.5, 0.5, 0.5], ["Sb", "1d", 0, 0, 0.5], ["Sb", "2g", 0, 0.5, 0.8685]]}}, "notes_on_the_results": {"notes": ["The relaxed crystal is itself among the listed phases, one from Alexandria.", "No lower state came from starting with parallel or opposed spins."]}, "run_times": {"relaxation_and_ground_state": ["The learned potential PET-OMat, first guess at the structure, which DFT may not use (10 atoms): 7 s on 4 vCPUs (AMD EPYC).", "r²SCAN single point, 14 runs: from 10 s (10 atoms, 196 k-points, light settings) to 3.3 min (20 atoms, 128 k-points, spin-polarised, light settings) on 4 vCPUs, summing to 11 min.", "r²SCAN relaxation (10 atoms, 196 k-points, 5 steps): 31 s on 4 vCPUs (Intel Xeon 6975P-C).", "r²SCAN single point with band energies (10 atoms, 256 k-points, bands at 126 k-points): 29 s on 4 vCPUs (Intel Xeon 6975P-C).", "r²SCAN single point with density of states (10 atoms, 147 k-points, 1,176-point k-mesh for the density of states): 21 s on 4 vCPUs (Intel Xeon 6975P-C).", "r²SCAN+SOC single point with density of states (10 atoms, 147 k-points, 1,176-point k-mesh for the density of states): 75 s on 4 vCPUs (AMD EPYC 9R45).", "Together these used 53 vCPU-minutes."]}}